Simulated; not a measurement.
{"formula": "NbNi3", "space_group": "I4/mmm", "property": "electric field gradients and quadrupole couplings", "method": {"name": "r²SCAN", "program": "our DFT code", "known_error": "In our tests on 74 crystals, 83 quadrupole couplings of various elements lay typically 10% from the measured ones, and within 25% four times in five, though small ones can be far off."}, "notes": ["The gradients are for atoms at rest. Vzz is the tensor's principal value of largest size. A coupling is the size of eQVzz/h, for the isotope's tabulated quadrupole moment Q (Stone, IAEA, INDC(NDS)-0833, 2021). A site's number counts its element's sites in the structure's order.", "The remaining notes are on the crystal's structure and ground state.", "A real form can lie above another if it is made at high pressure or temperature. DFT can also misrank two forms, as r²SCAN puts rutile above anatase, and hcp Co above bcc."], "caution": "Some of these results are doubtful; see the notes after them.", "structure": {"cell": {"a": 3.606, "c": 7.416}, "sites": [["Nb", "2a", 0, 0, 0], ["Ni", "2b", 0, 0, 0.5], ["Ni", "4d", 0, 0.5, 0.25]], "relaxed_in": "r²SCAN", "starting_structure": "a calculated one from the Materials Project"}, "values": {"sites": {"Nb": {"Vzz_1e21_V_per_m2": -0.31, "asymmetry": 0.0, "Vzz_axis": "along c", "isotope": "93Nb", "quadrupole_coupling_size_MHz": 2.42, "highest_NQR_line_MHz": 0.404}, "Ni1": {"Vzz_1e21_V_per_m2": -5.78, "asymmetry": 0.0, "isotope": "61Ni", "quadrupole_coupling_size_MHz": 22.6, "highest_NQR_line_MHz": 11.3}, "Ni2": {"Vzz_1e21_V_per_m2": -0.37, "asymmetry": 0.0, "isotope": "61Ni", "quadrupole_coupling_size_MHz": 1.44, "highest_NQR_line_MHz": 0.719}}}, "ground_state": {"method": "r²SCAN", "program": "our DFT code", "energy_above_hull_meV_per_atom": 7, "magnetic_order": "none"}, "notes_on_the_results": {"notes": ["At Nb, a coarser mesh of k-points changes the gradient by 9%.", "By Löwdin's projections, Nb's d orbitals hold 4.48 electrons, and dxy + dx²−y² − (dxz + dyz)/2 − dz² is −0.02, with z along the axis of Vzz. These counts move charge from anions to cations, so they compare only between sites with like neighbours, and to about 0.03 electron. A positive imbalance makes Vzz more positive, but uneven p orbitals, which aren't counted, often outweigh it.", "The gradient at Ni1 and Ni2 is less sure than the known error says. In our repeats of gradients over 0.3 × 10²¹ V/m² that passed our other checks, our DFT code's and VASP's sizes differed by over a quarter at 17 of 48 sites of Ni and 12 of 44 of Ir, against 4% of all others.", "At Ni1 and Ni2, a coarser mesh of k-points may change the gradient by up to a quarter, or by 0.04 × 10²¹ V/m² where it is small.", "The remaining notes are on the crystal's structure and ground state.", "The crystal lies 7 meV per atom above another structure of this formula, a measured one (COD 1522733) in space group Pmmn."]}, "run_times": {"this_property": ["Our DFT code, r²SCAN single point with electric field gradients (4 atoms, 21,296 k-points): 24 s on 16 vCPUs (Intel Xeon).", "Our DFT code, r²SCAN single point with electric field gradients (4 atoms, 8,192 k-points): 24 s on 4 vCPUs (AMD EPYC).", "Our DFT code, r²SCAN single point (4 atoms, 4,500 k-points): 17 s on 4 vCPUs (AMD EPYC).", "Together these used 9.1 vCPU-minutes."]}}